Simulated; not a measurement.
{"step": "Al(C2H5)2F* → Al(C2H5)F* + C2H5*", "face": "NiAl(100)", "about": "Part of a network of reactions for the thermal atomic layer deposition of NiAl on itself. The slab was cut from the crystal at rev-vdW-DF2's lattice (a = 2.881 Å), and is 8.6 Å thick, with its lowest 57% of atoms held and Al outermost. In rev-vdW-DF2 its surface energy is 26% above that of the lowest face that was tried, (110), at chemical potentials midway between those of the film's equilibria with its two neighbouring solids. In rev-vdW-DF2's tests of this slab with Cl, CO and an adatom, a finer k-mesh than the energies' moved an energy of adsorption by up to 0.02 eV (1.4%), a wider cell (where the site was the same) by 0.007 eV (0.4%), and more held layers by 0.03 eV (1.9%), where the percentages are of those energies' mean size.", "method": "Plane-wave PAW DFT in our DFT code. rev-vdW-DF2 made the structures and vibrations, from starts that learned potentials proposed, and r²SCAN+rVV10, optB88-vdW and RPBE are single points on those structures. optB88-vdW is close kin to rev-vdW-DF2, so their agreement shows little, and RPBE has no dispersion, so it binds large fragments too weakly. A star marks what is adsorbed. Each fragment is alone in its cell on a clean face, where a film that grows is crowded and rough. Energies are electronic, with no zero-point energy unless they say so. The slab is Al48Ni36, with its lowest 48 atoms held, in a cell of 1.00 nm² by 27.5 Å, with a dipole correction. Its k-mesh is 2×2 shifted for structures and 3×3 shifted for energies, which are extrapolated from a Gaussian smearing of 0.2 eV. Each energy had a search for lower electronic states. rev-vdW-DF2's also tested for a magnet, and the other methods have spin only where it found one. Wavenumbers are with the slab held still, so by the reduced mass the stretch of a bond to one of its atoms is too low, by up to about half where that atom is much the lighter. Reactants and products are each at their lowest found, and apart, from runs that aren't among those timed here. Free molecules and solids were relaxed in rev-vdW-DF2 too, in cells and meshes of their own, and each method has one cutoff for them and the slab. Atoms count as bonded within 1.22 times the sum of their covalent radii plus 0.1 Å, and hollows of different stacking aren't told apart.", "search": "The learned potential PET-MAD began 18 scans and 40 guesses with the bonds half made, and refined the lowest, which it also tried at 24 other places. Another learned potential climbed from 32 copies of the lowest tops. DFT tried 2 of the lowest paths, and a lower one may exist. Moves between sites and conformers are taken to be faster than the step. One calculator jumped between all these structures, which is the likely cause of any warning on its trajectory's energy.", "known_errors": ["Against 15 barriers of small molecules on Ru, Rh, Ir and NiAl, derived from measurements (three are those of functionals that match molecular beams, one of them RPBE), the mean absolute error was 0.41 eV (46% of the mean size) in rev-vdW-DF2, 0.50 (55%) in r²SCAN+rVV10, 0.35 (39%) in optB88-vdW and 0.16 (18%) in RPBE. On average rev-vdW-DF2 put the 7 from the gas 0.56 eV (77%) too low, the 5 splittings on the surface 0.29 eV (31%) too low and the 3 recombinations 0.28 eV (22%) too high. In rev-vdW-DF2, 29 differences between them of over 0.2 eV (0.87 on average) were 58% off, and 86% had the right sign. So rev-vdW-DF2 missed our pass mark (0.2 eV and 25%, with differences under 50% off and 85% right in sign). RPBE met it. Trends between faces are barely tested. No measured case had a halogen, a precursor or a large ligand, or was on Mo or a silicide.", "In all 26 whole reactions that were checked against tabulated enthalpies (of metal halides, carbonyls and RuO₄), all four methods put the way from the gaseous precursor to the film too far uphill, by a mean 1.6 to 1.9 eV a molecule (47% to 57% of the mean size). Their spread doesn't show this error, and how it's shared among the steps is unknown.", "A random 162 steps were searched again on PET-MAD alone, about three times as hard and from another seed. In rev-vdW-DF2 its top was over 0.1 eV lower (about 14% of a typical barrier) in 24, and that much higher in 11. Only 10 of the lower ones were converged saddles that lead to the products, and those were at most 0.5 eV lower.", "As a test of the program alone, VASP made r²SCAN+rVV10 single points on the same structures for 1099 steps of smaller fragments without spin. Its barriers differed from our DFT code's by a mean 0.004 eV (0.6% of their mean size), and by at most 0.03."], "outcome": "On the lowest proposed path DFT found no saddle, and its start relaxed straight to the products. The top is no stationary point: DFT relaxed it with its reacting coordinates held where PET-MAD's path was highest, and with springs on any other bond within the adsorbate that was about to part.", "top_above_the_reactants_eV": {"rev-vdW-DF2": -0.03, "r²SCAN+rVV10": 0.03, "optB88-vdW": -0.05, "RPBE": -0.03, "range": "0.08 eV, of values near zero (0.08 eV without RPBE)"}, "top_above_the_free_molecule_eV": {"rev-vdW-DF2": -2.15, "r²SCAN+rVV10": -2.4, "optB88-vdW": -2.21, "RPBE": -1.12, "range": "1.28 eV, 65% of their mean size (0.25 eV without RPBE)", "signs": "agree"}, "reaction_energy_eV": {"rev-vdW-DF2": -0.55, "r²SCAN+rVV10": -0.48, "optB88-vdW": -0.59, "RPBE": -0.74, "range": "0.26 eV, 44% of their mean size (0.11 eV without RPBE)", "signs": "agree"}, "rates": {"about": "By transition-state theory, at kT/h over the highest in free energy of the top and the two sides, with no tunnelling, diffusion or count of equivalent paths. Where two fragments meet, a constant is per site, and is to be multiplied by both coverages. The adsorbate's atoms vibrate harmonically on a rigid slab, with imaginary modes and those under 50 cm⁻¹ raised to that, which understates the entropy of what is loosely bound.", "°C": [200, 300, 400], "forward": {"rev-vdW-DF2_zero_point_change_to_the_top_eV": -0.01, "rev-vdW-DF2_prefactor_over_the_top_at_300_°C_per_s": "4.2e+12", "log10_rate_constant_per_s": {"rev-vdW-DF2": [13.0, 13.1, 13.0], "r²SCAN+rVV10": [12.4, 12.5, 12.5], "optB88-vdW": [13.0, 13.1, 13.1], "RPBE": [13.0, 13.0, 13.0], "range": [0.6, 0.6, 0.6], "range_without_RPBE": [0.6, 0.6, 0.6]}}, "backward": {"rev-vdW-DF2_zero_point_change_to_the_top_eV": 0.0, "rev-vdW-DF2_prefactor_over_the_top_at_300_°C_per_s": "6.0e+11", "log10_rate_constant_per_s": {"rev-vdW-DF2": [6.2, 7.3, 7.9], "r²SCAN+rVV10": [6.4, 7.3, 8.0], "optB88-vdW": [5.8, 7.0, 7.8], "RPBE": [4.2, 5.6, 6.5], "range": [2.2, 1.7, 1.5], "range_without_RPBE": [0.6, 0.3, 0.2]}}, "from_the_gas": {"about": "Of an ideal gas that is trapped at every collision, and then either leaves or takes this step, on 15 sites a nm².", "collisions_per_site_and_s_at_10_Pa": [7900.0, 7200.0, 6600.0], "log10_chance_per_collision": {"rev-vdW-DF2": [0.0, 0.0, 0.0], "r²SCAN+rVV10": [0.0, 0.0, 0.0], "optB88-vdW": [0.0, 0.0, 0.0], "RPBE": [0.0, 0.0, 0.0], "range": [0.0, 0.0, 0.0], "range_without_RPBE": [0.0, 0.0, 0.0]}}}, "in_rev-vdW-DF2": {"apart": {"Al(C2H5)2F*": "Al to 4 Al; C to 1 Al; F to 1 Al", "Al(C2H5)F*": "Al to 4 Al; F to 1 Al", "C2H5*": "C to 1 Al"}, "along_the_path": {"top": {"eV_against_the_top_on_the_structures_mesh": 0.0, "parting_Al1–C2_Å": 2.5, "bonded": "Al to 4 Al; C to 1 Al; F to 1 Al"}, "after": {"eV_against_the_top_on_the_structures_mesh": -0.1, "parting_Al1–C2_Å": 3.26, "bonded": "Al to 3 Al; C to 1 Al; F to 1 Al"}}, "at_the_top": {"bonds_to_the_slab_Å": {"Al1–Al(s)": [2.69, 2.75, 2.97, 3.07], "C2–Al(s)": [2.09], "F16–Al(s)": [1.83]}, "own_bonds_Å": {"Al1–C2": 2.5, "C2–C5": 1.53, "Al1–C9": 1.98, "C9–C12": 1.54, "Al1–F16": 1.92}, "bader_charge_e": -1.11, "bader_charges_e": {"Al1": 1.37, "C2": -0.75, "C5": 0.02, "C9": -0.65, "C12": 0.03, "F16": -0.97}, "work_function_eV": {"clean": 4.22, "with_it": 4.09}, "largest_move_of_a_slab_atom_Å": 0.18, "wavenumbers_cm-1": "58i 12 57 73 82 94 128 146 168 193 204 242 252 261 351 390 404 515 585 617 865 902 931 946 973 985 1157 1165 1184 1212 1358 1362 1390 1397 1414 1429 1446 1453 2819 2875 2913 2915 2920 2939 2953 2971 2973 2986", "structure_Å": "Al1 0.00 0.00 2.05; C2 2.48 0.29 2.24; H3 3.47 -0.22 2.18; H4 1.96 -0.42 2.92; C5 2.66 1.63 2.96; H6 2.90 1.50 4.03; H7 3.48 2.22 2.51; H8 1.75 2.27 2.89; C9 -0.52 0.09 3.96; H10 -0.94 1.09 4.15; H11 0.37 0.01 4.61; C12 -1.55 -0.99 4.33; H13 -1.88 -0.91 5.38; H14 -2.46 -0.92 3.70; H15 -1.15 -2.01 4.19; F16 0.52 -1.83 1.80; Al(s) -1.78 -0.53 0.02; Al(s) 0.68 -2.20 0.02; Al(s) 2.28 0.29 0.16; Al(s) -0.16 1.81 0.07"}}, "notes": ["No barrier was sought between the gas and its adsorbed state.", "In rev-vdW-DF2, optB88-vdW the top lies below the reactants or the products, so the barrier is only the rise to the higher of those."], "run_times": ["a search for a fragment's poses with the learned potential PET-MAD (100 atoms): 1,598 s on 16 vCPUs (Intel Xeon).", "a search for a step's saddles with the learned potential PET-MAD (100 atoms): 1,439 s on 16 vCPUs (Intel Xeon).", "rev-vdW-DF2 search for a saddle and its ends in our DFT code, with the learned potential PET-MAD choosing the steps, 2 runs (100 atoms): 85 to 542 s each on 16 vCPUs (AMD EPYC, Intel Xeon).", "rev-vdW-DF2 relaxation of a slab in our DFT code (84 atoms): 53 s on 16 vCPUs (Intel Xeon).", "rev-vdW-DF2 single point on a slab in our DFT code, with a search for lower electronic states, 3 runs (84 to 100 atoms): 37 to 694 s each on 16 vCPUs (AMD EPYC, Intel Xeon).", "r²SCAN+rVV10 single point on a slab in our DFT code, with a search for lower electronic states, 2 runs (84 to 100 atoms): 123 to 130 s each on 16 vCPUs (AMD EPYC).", "optB88-vdW single point on a slab in our DFT code, with a search for lower electronic states, 2 runs (84 to 100 atoms): 71 to 73 s each on 16 vCPUs (Intel Xeon).", "RPBE single point on a slab in our DFT code, with a search for lower electronic states, 2 runs (84 to 100 atoms): 44 to 67 s each on 16 vCPUs (Intel Xeon).", "searches for saddles and their ends with a learned potential, and not DFT (100 atoms): 21 s on one shared H100.", "rev-vdW-DF2 force constants of an adsorbate by finite differences in our DFT code, 3 runs (100 atoms): 375 to 809 s each on 16 vCPUs (AMD EPYC, Intel Xeon)."]}